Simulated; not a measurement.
{"fragment": "SiH3CH3", "formula": "SiCH6", "face": "PtSi(011)", "about": "Part of a network of reactions for the thermal atomic layer deposition of PtSi on itself. The slab was cut from the crystal at rev-vdW-DF2's lattice (a = 5.657, b = 3.626, c = 5.967 Å), and is 8.2 Å thick, with its lowest 50% of atoms held and Si outermost. In rev-vdW-DF2 it had the lowest surface energy of 37 endings of 9 low-index faces that aren't polar, each in its smallest cell, at chemical potentials midway between those of the film's equilibria with its two neighbouring solids. In rev-vdW-DF2's tests of this slab with Cl, CO and an adatom, a finer k-mesh than the energies' moved an energy of adsorption by up to 0.02 eV (1.4%), and more held layers by 0.11 eV (9.7%), where the percentages are of those energies' mean size.", "method": "Plane-wave PAW DFT. rev-vdW-DF2 made the structures and vibrations, from starts that learned potentials proposed, and r²SCAN+rVV10, optB88-vdW and RPBE are single points on those structures. optB88-vdW is close kin to rev-vdW-DF2, so their agreement shows little, and RPBE has no dispersion, so it binds large fragments too weakly. A star marks what is adsorbed. Each fragment is alone in its cell on a clean face, where a film that grows is crowded and rough. Energies are electronic, with no zero-point energy unless they say so. The slab is Pt48Si48, with its lowest 48 atoms held, in a cell of 1.58 nm² by 25 Å, with a dipole correction. Its k-mesh is 2×2 shifted for structures and 2×2 shifted for energies, which are extrapolated from a Gaussian smearing of 0.2 eV. Each energy had a search for lower electronic states. rev-vdW-DF2's also tested for a magnet, and the other methods have spin only where it found one. Free molecules and solids were relaxed in rev-vdW-DF2 too, in cells and meshes of their own, and each method has one cutoff for them and the slab. Atoms count as bonded within 1.22 times the sum of their covalent radii plus 0.1 Å, and hollows of different stacking aren't told apart. Wavenumbers are with the slab held still, so by the reduced mass the stretch of a bond to one of its atoms is too low, by up to about half where that atom is much the lighter.", "search": "The learned potential PET-MAD relaxed 40 starts, which were made by bringing the free molecule down onto the face, so a form that lies behind a barrier isn't among them. It then tried 16 changes to the lowest. Another learned potential relaxed 96 more starts. DFT relaxed 5 of the proposed structures.", "known_errors": ["Against 9 binding energies of H, O and small molecules on Ru, Rh and Ir, derived from measurements, the mean absolute error was 0.33 eV (29% of the mean size) in rev-vdW-DF2, 0.49 (43%) in r²SCAN+rVV10, 0.33 (29%) in optB88-vdW and 0.29 (25%) in RPBE. In rev-vdW-DF2, all of them were too strong. RPBE's error is mostly that of NH₃ and two alkanes, which it binds too weakly or not at all. In rev-vdW-DF2, 7 differences between them of over 0.2 eV (0.61 on average) were 25% off, and 100% had the right sign. So rev-vdW-DF2 missed our pass mark (0.2 eV and 25%, with differences under 50% off and 85% right in sign). Trends between faces are barely tested. No measured case had a halogen, a precursor or a large ligand, or was on Mo or a compound.", "A random 75 early fragments were searched again, about three times as hard and from another seed. In rev-vdW-DF2 that found a state over 0.1 eV lower (3% of a mean formation energy) in 6 of them, by at most 0.8 eV. The larger ones among them had had about 50 to 65 starts on PET-MAD, where later ones have 112."], "adsorption_energy_eV": {"reaction": "SiH3CH3(g) → SiH3CH3*", "rev-vdW-DF2": -0.3, "r²SCAN+rVV10": -0.33, "optB88-vdW": -0.38, "RPBE": 0.17, "range": "0.55 eV, 186% of their mean size (0.08 eV without RPBE)", "signs": "differ, but only by RPBE's"}, "formation_energy_eV": {"reaction": "CH4(g) + SiH4(g) → SiH3CH3* + H2(g)", "rev-vdW-DF2": -0.06, "r²SCAN+rVV10": -0.07, "optB88-vdW": -0.14, "RPBE": 0.49, "range": "0.63 eV, 332% of their mean size (0.08 eV without RPBE)", "signs": "differ, but only by RPBE's"}, "desorption": {"about": "Whole, by detailed balance with an ideal gas, assuming that every collision sticks with no barrier, on 15 sites a nm². It may react sooner. The adsorbate's atoms vibrate harmonically on a rigid slab, with imaginary modes and those under 50 cm⁻¹ raised to that, which understates the entropy of what is loosely bound.", "°C": [200, 300, 400], "rev-vdW-DF2_zero_point_change_on_adsorbing_eV": 0.01, "free_energy_of_adsorption_at_10_Pa_eV": {"rev-vdW-DF2": [0.74, 0.95, 1.15], "r²SCAN+rVV10": [0.72, 0.92, 1.12], "optB88-vdW": [0.66, 0.87, 1.07]}, "log10_rate_constant_per_s": {"rev-vdW-DF2": [12.0, 12.4, 12.6], "r²SCAN+rVV10": [11.7, 12.2, 12.4], "optB88-vdW": [11.1, 11.7, 12.0], "range": [0.9, 0.7, 0.6]}, "unbound_at_this_structure_or_too_weakly_bound_for_a_rate_in": ["RPBE"]}, "in_rev-vdW-DF2": {"bonded": "no bond to the slab", "bonds_to_the_slab_Å": "none, and the nearest contact is 3.15 Å", "own_bonds_Å": {"C1–H2": 1.1, "C1–H3": 1.1, "C1–H4": 1.1, "C1–Si5": 1.88, "Si5–H6": 1.49, "Si5–H7": 1.5, "Si5–H8": 1.5}, "bader_charge_e": -0.03, "bader_charges_e": {"C1": -0.72, "H2": 0.01, "H3": 0.01, "H4": 0.01, "Si5": 2.66, "H6": -0.66, "H7": -0.67, "H8": -0.67}, "work_function_eV": {"clean": 5.07, "with_it": 5.02}, "largest_move_of_a_slab_atom_Å": 0.02, "wavenumbers_cm-1": "25 41 56 61 78 115 212 501 504 681 849 851 897 918 926 1239 1402 1405 2117 2136 2152 2938 3008 3020", "poses_and_their_eV_above_it_on_the_structures_mesh": [["no bond to the slab", 0.0], ["no bond to the slab", 0.03]], "structure_Å": "C1 0.00 0.00 2.93; H2 -0.82 0.63 3.29; H3 0.22 0.29 1.89; H4 0.89 0.22 3.54; Si5 -0.46 -1.82 3.04; H6 -0.74 -2.21 4.45; H7 -1.67 -2.12 2.22; H8 0.67 -2.67 2.54"}, "run_times": ["a search for a fragment's poses with the learned potential PET-MAD (104 atoms): 218 s on 16 vCPUs (AMD EPYC).", "relaxations with a learned potential, and not DFT (104 atoms): 11 s on one shared H100.", "rev-vdW-DF2 relaxation of a slab, 6 runs (96 to 104 atoms): 43 to 973 s each on 16 vCPUs (AMD EPYC, Intel Xeon).", "rev-vdW-DF2 single point on a slab, with a search for lower electronic states, 3 runs (96 to 104 atoms): 25 to 524 s each on 16 vCPUs (AMD EPYC, Intel Xeon).", "r²SCAN+rVV10 single point on a slab, with a search for lower electronic states, 2 runs (96 to 104 atoms): 137 to 164 s each on 16 vCPUs (AMD EPYC).", "optB88-vdW single point on a slab, with a search for lower electronic states, 2 runs (96 to 104 atoms): 42 to 77 s each on 16 vCPUs (AMD EPYC, Intel Xeon).", "RPBE single point on a slab, with a search for lower electronic states, 2 runs (96 to 104 atoms): 25 to 50 s each on 16 vCPUs (AMD EPYC, Intel Xeon).", "rev-vdW-DF2 force constants of an adsorbate by finite differences in the DFT code, 2 runs (104 atoms): 1,106 to 1,875 s each on 16 vCPUs (Intel Xeon)."]}